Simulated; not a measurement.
{"formula": "TcBe22", "space_group": "Fd-3m", "property": "electric field gradients and quadrupole couplings", "method": {"name": "r²SCAN", "program": "dft", "known_error": "In our tests on 74 crystals, 83 quadrupole couplings of various elements lay typically 10% from the measured ones, and within 25% four times in five, though small ones can be far off."}, "notes": ["The gradients are for atoms at rest. Vzz is the tensor's principal value of largest size. A coupling is the size of eQVzz/h, for the isotope's tabulated quadrupole moment Q (Stone, IAEA, INDC(NDS)-0833, 2021). A site's number counts its element's sites in the structure's order."], "structure": {"origin_choice": 2, "cell": {"a": 11.486}, "sites": [["Tc", "8a", 0.125, 0.125, 0.125], ["Be", "16c", 0, 0, 0], ["Be", "16d", 0.5, 0.5, 0.5], ["Be", "48f", 0.4897, 0.125, 0.125], ["Be", "96g", 0.0595, 0.0595, 0.3246]], "relaxed_in": "r²SCAN", "starting_structure": "a calculated one from the Open Quantum Materials Database"}, "values": {"sites": {"Tc": {"Vzz_1e21_V_per_m2": 0.0}, "Be1": {"Vzz_1e21_V_per_m2": -0.64, "asymmetry": 0.0, "Vzz_axis": "along ⟨111⟩ (towards a neighbouring Tc)", "isotope": "9Be", "quadrupole_coupling_size_MHz": 0.817, "highest_NQR_line_MHz": 0.408}, "Be2": {"Vzz_1e21_V_per_m2": -0.26, "asymmetry": 0.0, "Vzz_axis": "along ⟨111⟩", "isotope": "9Be", "quadrupole_coupling_size_MHz": 0.328, "highest_NQR_line_MHz": 0.164}, "Be3": {"Vzz_1e21_V_per_m2": -0.22, "asymmetry": 0.61, "Vzz_axis": "along ⟨110⟩ (towards a neighbouring Be)", "isotope": "9Be", "quadrupole_coupling_size_MHz": 0.285, "highest_NQR_line_MHz": 0.151}, "Be4": {"Vzz_1e21_V_per_m2": -0.31, "asymmetry": 0.58, "Vzz_axis": "towards a neighbouring Be", "isotope": "9Be", "quadrupole_coupling_size_MHz": 0.392, "highest_NQR_line_MHz": 0.206}}}, "ground_state": {"method": "r²SCAN", "program": "dft", "energy_above_hull_meV_per_atom": 3, "magnetic_order": "none"}, "run_times": {"this_property": ["r²SCAN single point with electric field gradients (46 atoms, 7×7×7 k-mesh): 7 s on 16 vCPUs (AMD EPYC).", "r²SCAN single point with electric field gradients (46 atoms, 5×5×5 k-mesh): 15 s on 4 vCPUs (AMD EPYC).", "Together these used 2.9 vCPU-minutes."]}}